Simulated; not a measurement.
{"formula": "K3Ce3SnSe8", "space_group": "R-3m", "property": "Mössbauer parameters", "of": {"nucleus": "119Sn"}, "method": {"name": "r²SCAN+rVV10", "program": "dft", "known_error": "In our tests its isomer shifts missed 27 measured ones by 0.12 mm/s on average, and its splittings were typically a quarter off, and too large for tin(II)."}, "notes": ["The parameters are for atoms at rest. Velocities are for the γ ray of 23.87 keV. The splitting has the sign of eQVzz, for the excited level's tabulated quadrupole moment Q of −132 mb (Stone, IAEA, INDC(NDS)-0833, 2021).", "The hyperfine field rests on the calculated magnetic order, leaves out its orbital and dipolar parts, and isn't given as a value. At Sb in Pd₂MnSb it was 15% too large (Phys. Rev. C 13, OSTI 7362589).", "The isomer shift is against CaSnO₃ or SnO₂, from the density at the nucleus by a straight line that is fitted to the measured shifts of 27 sites. How well it ranks similar crystals hasn't been tested.", "Spin–orbit coupling is left out, which can move the gradients at and beside Ce and Sn. In our tests it moved some heavy elements' by next to nothing, and Bi's in Bi₂Se₃ by over half.", "The gradients are those of the magnetic state, whose order, uneven filling of the orbitals or slight distortion can give a site a gradient or an asymmetry that the structure's symmetry forbids.", "The remaining notes are on the crystal's structure and ground state.", "r²SCAN leaves the 4f electron of trivalent Ce at the Fermi level, which can make an insulator a metal. A partly filled 4f shell has several states in r²SCAN, and a calculation can end in one that is up to 0.1 eV per atom above the lowest.", "r²SCAN+rVV10 can give a metal moments that are too large, or that the real one lacks, and can choose the wrong order."], "caution": "The crystal's structure or ground state is in some doubt; see the notes after the results.", "structure": {"cell": {"a": 8.506, "c": 22.956}, "sites": [["K", "9d", 0.5, 0, 0.5], ["Ce", "9e", 0.5, 0, 0], ["Sn", "3a", 0, 0, 0], ["Se", "6c", 0, 0, 0.2623], ["Se", "18h", 0.1743, 0.8257, 0.5988]], "relaxed_in": "r²SCAN+rVV10", "starting_structure": "a calculated one from the Alexandria database"}, "values": {"sites": {"Sn": {"isomer_shift_mm_per_s": 2.06, "quadrupole_splitting_mm_per_s": 0.13, "Vzz_1e21_V_per_m2": -1.53, "asymmetry": 0, "Vzz_axis": "along c", "contact_hyperfine_field_T": null}}}, "ground_state": {"method": "r²SCAN+rVV10", "program": "dft", "energy_above_hull_meV_per_atom": 44, "magnetic_order": "ferromagnetic", "kind_of_order_is_decided_in_this_method": false}, "notes_on_the_results": {"notes": ["At Sn the calculation gives a contact hyperfine field of +19.8 T, counted as positive along the crystal's net spin moment.", "By Löwdin's projections, Sn's valence shell holds 1.43 s and 1.95 p electrons, of which the p orbital along the axis of Vzz holds 0.67 electrons, and the two across it 0.64 each on average. These counts move charge from anions to cations, so they compare only between sites with like neighbours, and to about 0.03 electron. In our tests an imbalance of under 0.2 electron followed the gradient poorly. In a few test crystals an s electron was worth about +3.6 mm/s of shift, and a p electron −0.4.", "The remaining notes are on the crystal's structure and ground state.", "The magnetic order is undecided, since the lowest states are too close to rank with confidence.", "The ground state's Fermi level lies about 0.5 eV below a gap of about 0.3 eV, with 2 holes between them for every 15 atoms."]}, "run_times": {"this_property": ["r²SCAN+rVV10 single point with electric field gradients, 2 runs (15 atoms, spin-polarised): 2.7 min (6×6×6 k-mesh) and 2.9 min (432 k-points) on 16 vCPUs.", "r²SCAN+rVV10 single point (15 atoms, 6×6×6 k-mesh, spin-polarised): 2.0 min on 16 vCPUs (Intel Xeon).", "Together these used 2.0 vCPU-hours."]}}